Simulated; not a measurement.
{"material": "amorphous SiO₂/largely crystalline HfO₂ with an oxide layer of 75% Lu and 25% Sr", "family": "dipole layers between amorphous silica and largely crystalline hafnia", "design": {"dopant": "Lu", "codopant": "Sr", "share": 25}, "added_cations_1e14_per_cm2": {"Lu": 5.44, "Sr": 1.81}, "method": "Learned potentials made this structure. NEP89 quenched the two films, and PET-MAD relaxed them, and then, with every mass set to 25 u, melted the middle of the stack at 5000 K, held it at 3200 K for 4.5 ps, cooled it to 1400 K in 9 ps and then to 100 K, and relaxed it. r²SCAN at 500 eV (PAW, Γ point, dipole correction) then relaxed it for up to 12 steps, towards 0.12 eV/Å. Atoms tagged 0 stayed where the potentials put them, and those tagged 2 moved as one body. The undoped stacks' and crystalline oxides' values were calculated beforehand in the DFT code, with the same PAW files. A threshold shift is the vacuum step of a blank, which is the same stack with a layer of HfO₂, less this stack's.", "check_against_measurements": "This method missed its check: for six elements, differences between mean shifts were 0.32 V off, where 0.25 was allowed and predicting no change gives 0.44. That supports a large change's direction, and not its size. The other quantities are unchecked. No measured shift was compared for Lu. Measured with Sr alone, in other stacks: the most negative of five caps of unknown dose (Kirsch et al., Applied Physics Letters, 2008), whose shifts were 0.25 to 0.6 V in size (Sivasubramani et al., VLSI Symposium 2007).", "limits": "There is no silicon channel, gate metal or fixed charge, and the layer was put at the interface by hand. The potentials have no explicit long-range electrostatics. PET-MAD's energies favour large dipoles more than r²SCAN's do, so it probably exaggerates differences between layers. The slab's free faces can set its gap. The melt's height is fixed by an assumed volume for each oxide, which the added thickness mostly repeats.", "note": "This is one small glass. Its step scatters from glass to glass by 0.6 to 1.2 V, depending on the layer, so only the mean of many is a prediction. A state's shares are as the DFT code divides it among the atoms, and another division would give other shares.", "zero_of_the_shifts": "The blank only adds HfO₂ to HfO₂, which should shift nothing, yet its vacuum step lies 0.26 ± 0.05 V from that of the stack with no layer, for an unknown cause. So the zero of these shifts is unsure by about that much, and those from the blank were mostly more negative than the measured ones.", "threshold_shift_of_all_cells_V": {"mean": -0.418, "standard_error": 0.079, "cells": 126, "mean_from_the_stack_with_no_layer": -0.154}, "r2SCAN": {"vacuum_step_hafnia_less_silica_eV": -1.511, "slab_gap_eV": 3.731, "highest_filled_state_shares": {"O": 0.94, "Si": 0.04, "Hf": 0.0, "Sr": 0.02, "Lu": 0.0}, "lowest_empty_state_shares": {"O": 0.45, "Si": 0.0, "Hf": 0.54, "Sr": 0.0, "Lu": 0.01}, "threshold_shift_V": -0.116, "largest_force_left_eV_per_angstrom": 0.477, "dopants": {"Lu": {"effective_coordination_number": 5.18, "oxygen_bond_angstrom": 2.192, "share_of_its_oxygens_on_Si": 0.45, "share_of_its_oxygens_on_Hf": 0.59}, "Sr": {"effective_coordination_number": 4.24, "oxygen_bond_angstrom": 2.485, "share_of_its_oxygens_on_Si": 0.5, "share_of_its_oxygens_on_Hf": 0.6}}, "Si_O_Si_bridges": 40, "oxygens_on_one_Si": 16, "O_O_bonds": 0}, "structure_from_the_learned_potentials": {"cell_angstrom": [10.5, 10.5, 29.0], "elements": "O O O Si O Si Si Si O O O O O O Si O Si Si O O O O O O Si O Si O O Si Si Si O Si O O O Si Si O O O O O O O O Si O O O Si O Si O O O O O O Si O Si O Si O Si O Si O Si O O O O O O O Hf O O O O O O Hf Hf Hf O Hf O Hf O O Hf O O O O O O O O O O Hf O O Hf O O O O Hf O Hf Hf O O O O Hf O Hf O O Hf O O O Hf Hf O O Hf Hf Hf Hf O Hf Hf O O Hf O Sr Lu O O O Lu O Lu Lu O Sr Lu O Lu O O O O", "tags": "1010001111111110011110001100010101011111001110111010111000000010011100001121121121221222111112221212112112221122111122222121122111112122222122211111111111111111111", "positions_angstrom": [[1.187, 0.354, 13.069], [4.009, 0.845, 5.693], [2.791, 9.134, 11.66], [4.506, 9.771, 5.808], [3.148, 3.468, 6.16], [2.521, 4.906, 6.757], [3.359, 5.181, 9.749], [8.304, 3.034, 8.893], [7.251, 6.473, 10.607], [7.41, 3.872, 12.758], [7.85, 2.072, 15.756], [1.418, 6.973, 12.266], [2.506, 4.136, 10.56], [9.378, 5.565, 11.637], [4.99, 1.836, 12.19], [4.399, 2.02, 8.053], [7.486, 9.611, 6.0], [5.536, 1.556, 9.117], [3.922, 6.935, 14.169], [5.09, 1.955, 10.608], [8.631, 7.647, 12.747], [7.993, 0.663, 5.858], [10.472, 0.589, 6.243], [8.596, 8.468, 5.585], [5.036, 7.187, 12.985], [5.008, 7.49, 11.398], [9.773, 7.464, 6.141], [3.448, 8.718, 5.097], [9.188, 4.302, 8.27], [5.853, 0.257, 17.088], [3.411, 1.947, 6.756], [8.816, 4.037, 11.841], [0.634, 7.739, 5.252], [2.716, 10.246, 12.838], [2.069, 1.305, 7.414], [3.012, 6.727, 10.171], [0.09, 0.876, 15.501], [8.62, 7.038, 11.234], [0.123, 10.378, 14.24], [0.43, 8.82, 14.601], [2.666, 6.396, 6.049], [0.243, 10.16, 8.638], [9.17, 8.12, 10.136], [6.732, 2.644, 8.769], [3.536, 1.133, 12.487], [9.349, 5.873, 6.068], [5.84, 10.414, 9.292], [2.123, 7.736, 11.059], [1.139, 8.233, 9.915], [8.902, 1.745, 8.136], [8.57, 3.232, 10.477], [9.834, 4.478, 6.782], [5.008, 5.182, 10.062], [5.936, 4.301, 13.374], [9.053, 10.455, 13.679], [1.863, 9.152, 6.937], [10.144, 7.732, 7.718], [6.03, 9.548, 5.227], [9.42, 3.087, 5.977], [0.948, 4.583, 6.931], [9.185, 1.55, 6.536], [3.348, 5.159, 8.114], [5.692, 6.625, 10.192], [7.209, 9.273, 7.562], [2.166, 7.961, 5.823], [9.767, 3.14, 12.773], [10.366, 8.602, 9.074], [5.78, 4.073, 14.957], [1.078, 0.036, 7.298], [4.611, 9.432, 7.406], [5.838, 8.989, 8.36], [5.655, 7.423, 8.749], [1.664, 8.573, 18.936], [5.046, 4.344, 17.722], [1.723, 4.361, 23.851], [5.689, 8.549, 13.542], [8.291, 8.373, 19.585], [4.162, 0.852, 23.901], [3.65, 8.436, 18.571], [9.808, 2.494, 18.57], [1.758, 2.614, 21.894], [0.562, 0.837, 20.224], [1.722, 0.861, 23.847], [6.975, 7.856, 23.852], [7.131, 2.86, 18.587], [5.6, 4.355, 22.378], [0.352, 4.358, 22.375], [8.268, 6.104, 23.475], [1.058, 5.004, 14.694], [8.663, 6.317, 20.131], [8.518, 0.425, 19.967], [5.215, 5.916, 19.058], [5.941, 5.855, 13.049], [4.165, 4.354, 23.902], [5.6, 0.853, 22.378], [9.413, 0.857, 23.903], [5.816, 0.997, 20.242], [1.76, 9.606, 21.893], [1.612, 6.352, 17.366], [9.416, 4.356, 23.901], [3.328, 6.549, 19.501], [5.47, 8.008, 20.022], [9.731, 2.609, 22.085], [3.162, 2.089, 19.28], [4.638, 7.148, 17.302], [8.266, 9.604, 23.477], [9.736, 9.609, 22.088], [4.483, 2.604, 22.088], [10.151, 9.581, 19.71], [1.568, 3.602, 17.593], [7.01, 6.106, 21.892], [9.734, 6.106, 22.082], [7.331, 10.491, 17.705], [6.7, 3.471, 16.669], [10.483, 7.579, 20.366], [1.287, 2.692, 19.364], [8.265, 2.606, 23.478], [4.485, 9.603, 22.085], [7.011, 9.6, 21.894], [6.975, 4.358, 23.848], [1.724, 7.855, 23.845], [8.357, 2.518, 20.063], [1.761, 6.103, 21.889], [8.203, 6.666, 16.994], [8.649, 4.396, 20.485], [4.485, 6.104, 22.085], [0.349, 0.86, 22.378], [7.164, 6.146, 18.708], [0.871, 4.483, 20.194], [5.332, 4.296, 20.267], [6.783, 9.706, 19.668], [4.998, 2.566, 19.208], [9.416, 7.854, 23.898], [5.335, 1.791, 17.163], [0.352, 7.855, 22.373], [5.603, 7.853, 22.378], [3.016, 6.103, 23.474], [3.015, 2.605, 23.476], [4.165, 7.853, 23.902], [1.343, 6.321, 19.4], [3.016, 9.602, 23.476], [7.008, 2.604, 21.895], [6.972, 0.855, 23.848], [4.416, 8.584, 15.376], [8.244, 4.772, 16.431], [3.365, 5.128, 16.065], [9.214, 1.04, 17.141], [3.263, 9.678, 14.217], [10.014, 9.646, 17.743], [4.741, 3.404, 12.724], [0.101, 6.731, 13.791], [5.036, 9.92, 18.256], [7.598, 8.886, 14.17], [0.906, 8.372, 16.75], [9.786, 6.086, 18.456], [1.771, 3.378, 12.591], [0.152, 4.814, 16.638], [7.115, 7.721, 15.804], [8.164, 1.878, 13.7], [5.763, 10.1, 15.628], [6.294, 1.268, 12.934], [2.964, 8.982, 16.702], [9.872, 6.909, 15.921]]}, "structure_after_r2SCAN": {"cell_angstrom": [10.5, 10.5, 29.0], "elements": "O O O Si O Si Si Si O O O O O O Si O Si Si O O O O O O Si O Si O O Si Si Si O Si O O O Si Si O O O O O O O O Si O O O Si O Si O O O O O O Si O Si O Si O Si O Si O Si O O O O O O O Hf O O O O O O Hf Hf Hf O Hf O Hf O O Hf O O O O O O O O O O Hf O O Hf O O O O Hf O Hf Hf O O O O Hf O Hf O O Hf O O O Hf Hf O O Hf Hf Hf Hf O Hf Hf O O Hf O Sr Lu O O O Lu O Lu Lu O Sr Lu O Lu O O O O", "tags": "1010001111111110011110001100010101011111001110111010111000000010011100001121121121221222111112221212112112221122111122222121122111112122222122211111111111111111111", "positions_angstrom": [[1.763, 0.418, 12.892], [4.009, 0.845, 5.693], [3.097, 9.105, 11.409], [4.506, 9.771, 5.808], [3.148, 3.468, 6.16], [2.521, 4.906, 6.757], [3.565, 5.06, 9.732], [8.275, 3.048, 8.839], [7.474, 6.542, 10.419], [7.928, 3.852, 12.876], [8.365, 2.431, 15.574], [1.416, 7.248, 12.165], [2.863, 3.89, 10.523], [9.597, 5.55, 11.445], [5.617, 1.605, 12.193], [4.399, 2.02, 8.053], [7.486, 9.611, 6.0], [5.608, 1.572, 9.061], [4.382, 6.764, 14.182], [5.551, 1.972, 10.637], [8.785, 7.578, 12.684], [7.993, 0.663, 5.858], [10.472, 0.589, 6.243], [8.596, 8.468, 5.585], [5.375, 7.031, 12.912], [5.222, 7.431, 11.358], [9.773, 7.464, 6.141], [3.448, 8.718, 5.097], [9.188, 4.302, 8.27], [6.359, 0.474, 16.848], [3.411, 1.947, 6.756], [9.1, 4.021, 11.663], [0.634, 7.739, 5.252], [3.196, 10.073, 12.697], [2.069, 1.305, 7.414], [3.156, 6.52, 10.344], [0.125, 1.183, 14.846], [8.827, 7.014, 11.154], [0.477, 10.45, 13.81], [0.732, 9.01, 14.472], [2.666, 6.396, 6.049], [0.243, 10.16, 8.638], [9.483, 8.15, 10.203], [6.726, 2.683, 8.54], [4.235, 0.804, 12.486], [9.349, 5.873, 6.068], [5.844, 10.418, 9.264], [2.291, 7.741, 10.923], [1.468, 8.156, 9.601], [8.902, 1.745, 8.136], [8.442, 3.248, 10.435], [9.834, 4.478, 6.782], [5.227, 5.128, 9.936], [6.395, 4.227, 13.362], [9.568, 10.427, 12.989], [1.863, 9.152, 6.937], [10.144, 7.732, 7.718], [6.03, 9.548, 5.227], [9.42, 3.087, 5.977], [0.948, 4.583, 6.931], [9.185, 1.55, 6.536], [3.348, 5.159, 8.114], [5.88, 6.581, 10.129], [7.209, 9.273, 7.562], [2.166, 7.961, 5.823], [10.212, 3.105, 12.352], [10.546, 8.579, 9.037], [6.176, 4.334, 14.951], [1.078, 0.036, 7.298], [4.611, 9.432, 7.406], [5.838, 8.989, 8.36], [5.655, 7.423, 8.749], [2.243, 8.765, 18.732], [5.593, 4.552, 17.612], [2.431, 4.575, 23.617], [6.059, 8.385, 13.466], [8.969, 8.554, 18.872], [4.87, 1.066, 23.667], [4.271, 8.688, 18.42], [10.414, 2.742, 18.264], [2.466, 2.828, 21.66], [1.207, 1.061, 19.966], [2.43, 1.074, 23.613], [7.683, 8.069, 23.618], [7.751, 3.086, 18.418], [6.308, 4.569, 22.144], [1.06, 4.571, 22.141], [8.976, 6.318, 23.241], [1.23, 5.019, 14.508], [9.268, 6.498, 19.95], [9.187, 0.598, 19.652], [5.818, 6.119, 18.91], [6.245, 5.684, 12.731], [4.873, 4.568, 23.668], [6.308, 1.067, 22.145], [10.121, 1.07, 23.669], [6.518, 1.194, 20.022], [2.468, 9.819, 21.659], [2.252, 6.482, 17.186], [10.124, 4.57, 23.667], [3.958, 6.831, 19.323], [6.193, 8.219, 19.849], [10.439, 2.822, 21.851], [3.804, 2.266, 19.056], [5.301, 7.409, 17.132], [8.974, 9.817, 23.243], [10.444, 9.823, 21.854], [5.191, 2.817, 21.854], [10.843, 9.802, 19.378], [2.17, 3.658, 17.248], [7.718, 6.32, 21.658], [10.442, 6.32, 21.848], [7.889, 10.733, 17.379], [7.307, 3.811, 16.534], [11.041, 7.84, 20.158], [1.941, 2.874, 19.067], [8.973, 2.819, 23.244], [5.193, 9.816, 21.851], [7.719, 9.814, 21.66], [7.683, 4.572, 23.614], [2.432, 8.068, 23.611], [9.029, 2.717, 19.825], [2.469, 6.316, 21.655], [8.83, 7.147, 16.957], [9.379, 4.585, 20.279], [5.193, 6.317, 21.851], [1.057, 1.073, 22.144], [7.764, 6.288, 18.58], [1.621, 4.666, 19.914], [5.992, 4.5, 20.084], [7.452, 9.906, 19.372], [5.64, 2.762, 19.031], [10.124, 8.068, 23.664], [5.911, 2.022, 16.987], [1.06, 8.069, 22.139], [6.311, 8.067, 22.144], [3.724, 6.317, 23.24], [3.723, 2.819, 23.242], [4.873, 8.067, 23.668], [1.956, 6.559, 19.191], [3.724, 9.816, 23.242], [7.716, 2.818, 21.661], [7.68, 1.068, 23.614], [4.938, 8.554, 15.28], [8.714, 5.222, 16.304], [3.836, 5.001, 15.931], [9.708, 1.282, 16.862], [3.542, 9.326, 14.055], [10.851, 10.059, 17.402], [5.334, 3.101, 12.877], [0.247, 6.79, 13.723], [5.666, 10.144, 18.111], [7.902, 9.244, 13.782], [1.575, 8.556, 16.473], [10.432, 6.229, 18.341], [2.13, 3.153, 12.533], [0.599, 4.96, 16.549], [7.954, 8.209, 15.609], [8.877, 1.897, 13.573], [6.113, 10.247, 15.432], [6.973, 0.976, 12.829], [3.596, 9.245, 16.605], [10.527, 7.094, 15.916]]}, "run_times": ["melt and quench of 2 cells with the learned potential PET-MAD, 64 runs (163 atoms): 2,035 to 5,457 s each on 4 vCPUs (AMD EPYC, Intel Xeon).", "r²SCAN relaxation, 127 runs (163 atoms): 138 to 1,285 s each on 16 vCPUs (AMD EPYC, Intel Xeon).", "HSE06 single point, 4 runs (163 atoms): 678 to 1,212 s each on 16 vCPUs (Intel Xeon)."]}